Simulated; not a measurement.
{"formula": "LaP3O9", "space_group": "C222_1", "property": "Seebeck coefficient against doping and temperature", "of": {"carriers": "holes"}, "method": {"name": "Boltzmann equation at a constant relaxation time, on r²SCAN's bands with spin–orbit coupling", "program": "The DFT code and BoltzTraP2 26.3.1"}, "notes": ["BoltzTraP2 interpolated the bands from 60 k-points that symmetry leaves distinct, and misses further points near the edges by about 1 meV.", "Each mass is that of one parabolic band with as many holes and the same conductivity or Seebeck coefficient.", "While one sign of carrier conducts, the coefficient depends on how the relaxation time changes with energy, and not on its length. The second set of values has scattering in proportion to the density of states, which in doped crystals missed measurements by more, nearly always falling short, and sometimes had the wrong sign.", "The highest power factor is sought among the dopings of 10¹⁷ to 10²¹ per cm³ that give the coefficient the carriers' own sign, and leave the Fermi level within 0.5 eV of the gap.", "Doping only moves the Fermi level in the static crystal's bands, which is crude at 10²¹ per cm³. Phonon drag and polarons are left out, and whether the crystal can be so doped or so heated isn't calculated.", "The remaining notes are on the crystal's structure and ground state.", "The gap in r²SCAN is typically 20 to 30% too narrow, by our tests."], "caution": "Some of these results are doubtful; see the notes after them.", "structure": {"cell": {"a": 8.678, "b": 11.314, "c": 7.424}, "sites": [["La", "4a", 0.1267, 0, 0], ["P", "4a", 0.7475, 0, 0], ["P", "8c", 0.0075, 0.3262, 0.451], ["O", "4b", 0, 0.3768, 0.25], ["O", "8c", 0.0231, 0.1976, 0.0438], ["O", "8c", 0.1384, 0.3916, 0.96], ["O", "8c", 0.15, 0.3725, 0.5356], ["O", "8c", 0.1563, 0.0194, 0.6658]], "relaxed_in": "r²SCAN", "starting_structure": "a measured one from the Crystallography Open Database"}, "values": {"net_doping_per_cm3": [1e+18, 1e+19, 1e+20, 1e+21], "seebeck_coefficient_microvolt_per_K": {"300 K": [730, 531, 333, 136], "600 K": [774, 576, 377, 175], "900 K": [791, 592, 393, 190]}, "seebeck_coefficient_with_scattering_by_density_of_states_microvolt_per_K": {"300 K": [719, 520, 322, 125], "600 K": [763, 564, 366, 164], "900 K": [783, 585, 386, 184]}, "seebeck_coefficient_by_axis_microvolt_per_K": {"a": {"300 K": [732, 533, 335, 137], "600 K": [774, 576, 377, 175], "900 K": [789, 591, 392, 188]}, "b": {"300 K": [728, 530, 332, 135], "600 K": [774, 575, 377, 175], "900 K": [791, 593, 394, 191]}, "c": {"300 K": [764, 566, 369, 185], "600 K": [830, 633, 435, 234], "900 K": [878, 680, 482, 285]}}, "conductivity_over_relaxation_time_1e18_per_ohm_m_s": {"300 K": [0.0078, 0.078, 0.77, 7.5], "600 K": [0.0066, 0.066, 0.66, 6.2], "900 K": [0.0054, 0.054, 0.53, 5.0]}, "conductivity_over_relaxation_time_by_axis_1e18_per_ohm_m_s": {"a": {"300 K": [0.0092, 0.092, 0.92, 9.0], "600 K": [0.0079, 0.079, 0.79, 7.5], "900 K": [0.0064, 0.064, 0.64, 5.9]}, "b": {"300 K": [0.014, 0.14, 1.4, 13], "600 K": [0.012, 0.12, 1.2, 11], "900 K": [0.0096, 0.096, 0.96, 8.9]}, "c": {"300 K": [5e-05, 0.0005, 0.005, 0.055], "600 K": [6.3e-05, 0.00064, 0.0064, 0.068], "900 K": [7.1e-05, 0.00071, 0.0071, 0.074]}}, "fermi_level_below_the_valence_band_top_eV": {"300 K": [-0.17, -0.11, -0.05, 0.03], "600 K": [-0.37, -0.26, -0.13, 0.0], "900 K": [-0.6, -0.42, -0.24, -0.05]}, "conductivity_mass_in_electron_masses": {"300 K": [3.6, 3.6, 3.6, 3.8], "600 K": [4.3, 4.3, 4.3, 4.5], "900 K": [5.2, 5.2, 5.3, 5.7]}, "seebeck_mass_in_electron_masses": {"300 K": [6.2, 6.2, 6.1, 5.3], "600 K": [4.4, 4.4, 4.3, 3.9], "900 K": [3.3, 3.3, 3.3, 2.9]}, "highest_power_factor_over_relaxation_time_1e10_W_per_m_K2_s": {"300 K": 15, "600 K": 19, "900 K": 18}, "doping_at_that_power_factor_per_cm3": {"300 K": 6e+20, "600 K": 9e+20, "900 K": 9e+20}, "seebeck_coefficient_at_that_power_factor_microvolt_per_K": {"300 K": 175, "600 K": 189, "900 K": 197}, "gap_of_these_bands_eV": 5.52}, "ground_state": {"method": "r²SCAN", "program": "dft", "energy_above_hull_meV_per_atom": 0, "magnetic_order": "none"}, "notes_on_the_results": {"notes": ["The bands have a gap of 5.52 eV, against a gap of 5.55 eV without spin–orbit coupling. r²SCAN puts empty f bands too low and filled ones too high, so these results would be unreliable if the narrow f bands of La lay near a band edge, which this calculation doesn't tell.", "Within 0.3 eV of their top, the valence bands have maxima at the zone-boundary point k = (0, 0, 0.5) (one valley, shared by 2 bands). Here k is in the reciprocal axes of the conventional cell. Valleys with a barrier of under 15 meV between them count as one.", "The values without an axis are for grains of all orientations side by side. It can conduct under 5% as well along c as it does at best, so the coefficient there is of little use.", "The remaining notes are on the crystal's structure and ground state.", "Learned potentials relaxed some other structures of this formula and put them higher, and DFT didn't calculate them, so one may still be lower."], "on_the_method": {"known_error": "In our only tests with gaps over 1 eV in r²SCAN, on three oxides and TiCoSb, whose gaps reach 2.2 eV, it fell short of all 14 measured coefficients, typically by a third."}}, "run_times": {"this_property": ["r²SCAN+SOC single point with band energies, 2 runs (26 atoms, 36 k-points): 65 s (bands at 32 k-points) and 1.8 min (bands at 60 k-points) on 16 vCPUs (AMD EPYC).", "BoltzTraP2, band interpolation and Boltzmann transport (26 atoms, 52 bands, 60 irreducible k-points): 8 s on 4 vCPUs (AMD EPYC).", "BoltzTraP2, band interpolation and search for valleys (26 atoms, 52 bands, 60 irreducible k-points): 2 s on 4 vCPUs (AMD EPYC).", "Together these used 46 vCPU-minutes."]}}